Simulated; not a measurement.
{"formula": "TlTiO(PO4)", "space_group": "Pna2_1", "property": "relaxed structure and ground state", "method": {"name": "PBE+D3", "program": "dft", "in_general": "The crystal is relaxed with density functional theory in a plane-wave PAW code, using PBE+D3, with spin. That is PBE, a GGA functional, with the D3(BJ) correction for dispersion forces. DFT starts from a learned potential's guess (PET-MAD or PET-OMat) where that lies near the starting structure, and from the starting structure too where the guess goes far. A few collinear magnetic orders are tried wherever a moment survives, and the relaxation keeps the starting symmetry unless such an order lowers it. All this is at 0 K, for perfectly ordered crystals, without zero-point energy, spin–orbit coupling or a Hubbard U.", "caveats": ["Spin–orbit coupling, which is left out, may narrow this gap. In our tests on 202 insulators with thallium, pooled over methods from PBE and r²SCAN to hybrids and G₀W₀, it took 0.15 eV off the gap in the median, and up to 1.0."]}, "caution": "Some of these results are doubtful; see the notes after them.", "values": {"volume_Å3_per_atom": 14.28, "density_g_per_cm3": 5.28, "formation_energy_eV_per_atom": -2.376, "band_gap_eV": 2.73, "least_direct_gap_eV": 2.75, "magnetic_order": "none"}, "structure": {"cell": {"a": 13.101, "b": 6.59, "c": 10.581}, "sites": [["Tl", "4a", 0.1052, 0.1995, 0], ["Tl", "4a", 0.1141, 0.7871, 0.2462], ["Ti", "4a", 0.1292, 0.4987, 0.5839], ["Ti", "4a", 0.2454, 0.7628, 0.8345], ["P", "4a", 0.0014, 0.3319, 0.3282], ["P", "4a", 0.1794, 0.0044, 0.5769], ["O", "4a", 0.0132, 0.5437, 0.7038], ["O", "4a", 0.0143, 0.4786, 0.4408], ["O", "4a", 0.0943, 0.8046, 0.8501], ["O", "4a", 0.0993, 0.2023, 0.3099], ["O", "4a", 0.1135, 0.1943, 0.6055], ["O", "4a", 0.1148, 0.815, 0.5449], ["O", "4a", 0.2212, 0.4587, 0.4482], ["O", "4a", 0.2207, 0.5514, 0.7026], ["O", "4a", 0.2505, 0.4606, 0.1928], ["O", "4a", 0.247, 0.5475, 0.9634]], "relaxed_in": "PBE+D3", "starting_structure": "a measured one from the Crystallography Open Database", "before_relaxation": {"space_group": "Pna2_1", "cell": {"a": 12.906, "b": 6.468, "c": 10.519}, "sites": [["Tl", "4a", 0.1027, 0.1958, 0], ["Tl", "4a", 0.1139, 0.79, 0.2428], ["Ti", "4a", 0.1283, 0.5003, 0.576], ["Ti", "4a", 0.2471, 0.7686, 0.825], ["P", "4a", 0.0012, 0.3343, 0.317], ["P", "4a", 0.1815, 0.0026, 0.5642], ["O", "4a", 0.0116, 0.539, 0.693], ["O", "4a", 0.0145, 0.482, 0.427], ["O", "4a", 0.0941, 0.805, 0.833], ["O", "4a", 0.0999, 0.204, 0.3], ["O", "4a", 0.1143, 0.19, 0.594], ["O", "4a", 0.115, 0.813, 0.534], ["O", "4a", 0.223, 0.465, 0.435], ["O", "4a", 0.2234, 0.545, 0.689], ["O", "4a", 0.2463, 0.459, 0.178], ["O", "4a", 0.2458, 0.545, 0.949]]}}, "measured": ["Measured at 293 K: a = 12.906 Å, b = 6.468 Å and c = 10.519 Å (European Journal of Solid State and Inorganic Chemistry 33, 607, 1996; COD 4030820). The relaxed volume is 4.0% larger. In the measured cell, the relaxed fractional coordinates put every atom within 0.13 Å of its measured place."], "notes_on_the_results": {"notes": ["Relaxed TlTiO(PO₄): space group Pna2_1, 64 atoms in the primitive cell, 14.28 Å³ per atom, 5.28 g/cm³", "Neighbours: Tl1 has 6 O at 2.71 to 3.15 Å [3 more O at 3.28 Å]. Tl2 has 9 O at 2.78 to 3.40 Å [3 more O at 3.81 to 3.92 Å]. Ti1 and Ti2 have 6 O at 1.77 to 2.14 Å [TiO₆ octahedron, uneven bonds, angles 82 to 101°]. P1 and P2 have 4 O at 1.54 to 1.57 Å. O1 and O2 have 1 P at 1.54 to 1.56 Å, 1 Ti at 2.00 to 2.14 Å (P–O–Ti 131 to 135°) and 2 Tl (1 at 2.71 to 2.78 and 1 at 3.15 to 3.17 Å). O3, O4, O9 and O10 have 1 P at 1.55 to 1.57 Å, 1 Ti at 1.97 to 2.09 Å (P–O–Ti 132 to 135°) and 1 Tl at 2.82 to 3.05 Å. O5 has 1 P at 1.55 Å, 1 Ti at 2.03 Å (P–O–Ti 136°) and 1 Tl at 3.34 Å. O6 has 1 P at 1.55 Å, 1 Ti at 2.13 Å (P–O–Ti 134°) and 2 Tl at 2.92 and 3.17 Å. O7 has 2 Ti at 1.82 and 1.89 Å (139° apart) and 1 Tl at 2.83 Å. O8 has 2 Ti at 1.77 and 2.00 Å (138° apart) and 1 Tl at 2.82 Å. The shortest Tl–P distance is 3.45 Å, Ti–Ti 3.48 Å, Tl–Ti 3.75 Å and Tl–Tl 3.77 Å.", "Formation energy: −2.376 eV per atom, from hcp Tl (space group P6_3/mmc), ω-Ti (space group P6/mmm; PBE+D3 puts this form 15 meV per atom lower than hcp Ti), black P (space group Cmce; measured enthalpies usually start from red P or else from white P, which lies higher) and O₂ molecules.", "D3's coefficients for Tl aren't steady in this crystal. As its lengths go from 85% to 102%, their change moves D3's energy by 18.5 meV per atom, by the program s-dftd3. In our tests of HSE06+D3, crystals in which it moved by over 8 meV per atom typically came out 2% larger in volume than in r²SCAN+rVV10, and others 3% smaller. So this cell and its energy may be false.", "Magnetism: no moments survive from a start with parallel spins.", "Band gap (PBE+D3): 2.73 eV, indirect, from a point near k = (0, 0, 0.41) to Γ. At their nearest, the two edges' k-points lie 0.24 Å⁻¹ apart. The least direct gap is 2.75 eV, at Γ. Spin–orbit coupling, which is left out, may narrow this gap. In our tests on 202 insulators with thallium, pooled over methods from PBE and r²SCAN to hybrids and G₀W₀, it took 0.15 eV off the gap in the median, and up to 1.0. Here k is in the reciprocal axes of the conventional cell."], "on_the_method": {"caveats": ["D3's coefficients for Tl aren't steady in this crystal. As its lengths go from 85% to 102%, their change moves D3's energy by 18.5 meV per atom, by the program s-dftd3. In our tests of HSE06+D3, crystals in which it moved by over 8 meV per atom typically came out 2% larger in volume than in r²SCAN+rVV10, and others 3% smaller. So this cell and its energy may be false.", "D3's coefficients change steeply with this crystal's size, which may have given it a false cell, energy, modulus or magnetic order."]}}, "run_times": {"this_calculation": ["The learned potential PET-MAD, first guess at the structure, which DFT may not use (64 atoms): 16 s on 4 vCPUs (AMD EPYC).", "PBE+D3 single point (64 atoms, 12 k-points, spin-polarised): 29 s on 16 vCPUs (Intel Xeon).", "PBE+D3 relaxation, 2 runs (64 atoms): 40 s (54 k-points, 2 steps) and 51 s (12 k-points, 12 steps) on 16 vCPUs (Intel Xeon).", "PBE+D3 single point with band energies, 3 runs (64 atoms, 12 k-points): from 24 s (bands at 7 k-points) to 56 s (bands at 40 k-points) on 16 vCPUs, summing to 2.1 min.", "s-dftd3, D3 dispersion energies at several volumes (64 atoms): 1 s on 4 vCPUs (AMD EPYC).", "Together these used 67 vCPU-minutes."]}}